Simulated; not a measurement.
{"material": "amorphous SiO₂/largely crystalline HfO₂ with an oxide layer of 50% In and 50% Zr", "family": "dipole layers between amorphous silica and largely crystalline hafnia", "design": {"dopant": "Zr", "codopant": "In", "share": 50}, "added_cations_1e14_per_cm2": {"In": 3.63, "Zr": 3.63}, "method": "Learned potentials made this structure. NEP89 quenched the two films, and PET-MAD relaxed them, and then, with every mass set to 25 u, melted the middle of the stack at 5000 K, held it at 3200 K for 4.5 ps, cooled it to 1400 K in 9 ps and then to 100 K, and relaxed it. r²SCAN at 500 eV (PAW, Γ point, dipole correction) then relaxed it for up to 12 steps, towards 0.12 eV/Å. Atoms tagged 0 stayed where the potentials put them, and those tagged 2 moved as one body. The undoped stacks' and crystalline oxides' values were calculated beforehand in the DFT code, with the same PAW files. A threshold shift is the vacuum step of a blank, which is the same stack with a layer of HfO₂, less this stack's.", "check_against_measurements": "This method missed its check: for six elements, differences between mean shifts were 0.32 V off, where 0.25 was allowed and predicting no change gives 0.44. That supports a large change's direction, and not its size. The other quantities are unchecked. No measured shift was compared for In. No measured shift was compared for Zr.", "limits": "There is no silicon channel, gate metal or fixed charge, and the layer was put at the interface by hand. The potentials have no explicit long-range electrostatics. PET-MAD's energies favour large dipoles more than r²SCAN's do, so it probably exaggerates differences between layers. The slab's free faces can set its gap. The melt's height is fixed by an assumed volume for each oxide, which the added thickness mostly repeats.", "note": "This is one small glass. Its step scatters from glass to glass by 0.6 to 1.2 V, depending on the layer, so only the mean of many is a prediction. A state's shares are as the DFT code divides it among the atoms, and another division would give other shares.", "zero_of_the_shifts": "The blank only adds HfO₂ to HfO₂, which should shift nothing, yet its vacuum step lies 0.26 ± 0.05 V from that of the stack with no layer, for an unknown cause. So the zero of these shifts is unsure by about that much, and those from the blank were mostly more negative than the measured ones. This layer's mean shift is negative from the blank and positive from the stack with no layer, so the calculation doesn't show which way it moves a threshold.", "threshold_shift_of_all_cells_V": {"mean": -0.121, "standard_error": 0.066, "cells": 128, "mean_from_the_stack_with_no_layer": 0.144}, "r2SCAN": {"vacuum_step_hafnia_less_silica_eV": -1.433, "slab_gap_eV": 2.976, "highest_filled_state_shares": {"O": 0.93, "Si": 0.07, "Hf": 0.0, "In": 0.0, "Zr": 0.0}, "lowest_empty_state_shares": {"O": 0.51, "Si": 0.01, "Hf": 0.04, "In": 0.4, "Zr": 0.03}, "threshold_shift_V": 0.549, "largest_force_left_eV_per_angstrom": 0.07, "dopants": {"In": {"effective_coordination_number": 4.44, "oxygen_bond_angstrom": 2.125, "share_of_its_oxygens_on_Si": 0.07, "share_of_its_oxygens_on_Hf": 0.73}, "Zr": {"effective_coordination_number": 4.46, "oxygen_bond_angstrom": 2.023, "share_of_its_oxygens_on_Si": 0.25, "share_of_its_oxygens_on_Hf": 0.6}}, "Si_O_Si_bridges": 44, "oxygens_on_one_Si": 7, "O_O_bonds": 0}, "structure_from_the_learned_potentials": {"cell_angstrom": [10.5, 10.5, 29.0], "elements": "O Si O O O O Si O O O Si O O Si O O Si Si Si O O Si O O O Si Si O Si O O O Si O O Si Si O O Si O Si O Si O O O O Si Si O O Si O O Si O O Si O O O O O O O Si O O O Si O O O Hf O O O O O Hf O O Hf O O Hf O O O Hf O O O Hf O O O Hf O Hf O O O O O O O O O O O Hf O O Hf Hf Hf O O Hf O O Hf Hf Hf Hf Hf Hf Hf O O O Hf Hf Hf O O O O O O Hf O In Zr In O O O O O Zr In O O Zr O O O In O O O Zr O", "tags": "0100100010110011011101001011001101001001100010000001001000010111011011111122122211121122122121122121112221121222221121222221212221111111211112121111111111111111111111", "positions_angstrom": [[7.891, 5.193, 6.299], [10.439, 1.179, 11.303], [6.822, 0.282, 8.029], [1.609, 0.13, 7.98], [2.275, 1.383, 10.003], [0.536, 1.276, 5.858], [8.693, 3.921, 6.963], [8.406, 7.182, 8.0], [3.15, 8.764, 11.827], [0.491, 7.145, 7.893], [8.486, 5.145, 9.885], [7.831, 1.763, 9.817], [2.058, 3.404, 5.349], [9.74, 7.282, 8.939], [9.834, 6.054, 9.986], [7.176, 8.855, 9.729], [4.563, 2.6, 8.238], [2.118, 7.823, 12.694], [3.371, 5.192, 11.562], [8.324, 4.068, 11.042], [5.439, 8.671, 7.732], [9.9, 8.652, 11.431], [3.94, 5.146, 5.21], [1.858, 6.798, 5.62], [2.149, 8.186, 14.279], [4.308, 0.776, 5.909], [7.914, 2.542, 11.224], [0.58, 7.854, 12.165], [6.03, 9.64, 8.883], [7.02, 7.79, 5.826], [5.303, 10.014, 12.753], [3.809, 1.836, 12.242], [7.302, 1.797, 8.295], [9.935, 8.611, 9.807], [4.41, 7.724, 5.465], [0.564, 7.515, 6.296], [7.153, 7.733, 10.903], [9.622, 7.086, 5.668], [4.414, 2.258, 5.16], [3.063, 2.437, 10.942], [10.222, 10.172, 11.773], [1.221, 1.483, 8.782], [6.127, 2.892, 8.336], [3.434, 6.524, 5.946], [4.409, 4.655, 12.676], [3.928, 3.719, 7.283], [5.436, 10.142, 5.552], [4.317, 1.161, 7.501], [8.194, 6.815, 6.42], [3.628, 3.622, 5.694], [8.135, 2.38, 7.011], [2.539, 6.292, 12.404], [0.884, 2.815, 6.278], [3.536, 6.479, 7.556], [10.363, 1.436, 9.674], [1.424, 10.497, 6.358], [8.848, 4.271, 8.524], [2.868, 0.084, 5.621], [5.616, 8.594, 6.116], [1.128, 1.86, 12.148], [0.703, 9.109, 6.039], [7.367, 6.24, 10.364], [2.413, 3.926, 11.193], [4.894, 9.903, 10.056], [10.112, 3.799, 6.19], [4.182, 2.819, 9.778], [4.532, 5.889, 8.665], [1.507, 2.741, 7.795], [5.976, 5.637, 8.286], [8.404, 8.161, 11.913], [4.705, 9.148, 11.534], [3.876, 5.829, 10.126], [7.61, 7.051, 15.016], [6.419, 8.647, 16.765], [10.091, 0.694, 22.31], [8.344, 10.078, 22.023], [9.657, 3.343, 19.516], [6.592, 9.756, 23.835], [8.342, 7.354, 21.831], [8.339, 2.104, 21.824], [8.394, 4.327, 18.22], [4.779, 5.913, 15.337], [1.52, 4.159, 18.69], [4.841, 8.608, 23.412], [3.129, 4.118, 16.657], [5.067, 2.729, 14.897], [1.34, 8.61, 23.416], [1.34, 4.832, 22.026], [6.783, 8.637, 19.666], [4.84, 10.079, 22.021], [8.34, 3.355, 23.41], [10.029, 6.129, 20.205], [8.342, 4.829, 22.024], [1.745, 6.932, 17.654], [8.398, 7.354, 19.684], [3.092, 2.063, 23.779], [3.096, 7.314, 23.788], [1.989, 9.163, 19.757], [6.591, 5.943, 22.315], [10.186, 0.952, 20.194], [1.171, 3.401, 16.63], [9.968, 4.491, 16.842], [4.839, 4.831, 22.024], [6.588, 7.315, 23.783], [6.59, 2.063, 23.778], [3.098, 6.462, 20.079], [7.171, 4.542, 16.392], [4.837, 7.356, 21.828], [3.095, 1.343, 19.975], [4.839, 2.105, 21.824], [10.087, 2.062, 23.782], [1.34, 10.08, 22.023], [3.09, 0.694, 22.309], [1.338, 7.358, 21.833], [0.214, 1.92, 15.575], [8.384, 1.653, 19.545], [8.342, 8.608, 23.414], [3.18, 5.289, 18.278], [3.09, 9.756, 23.836], [1.337, 2.107, 21.826], [4.839, 3.355, 23.41], [10.092, 9.754, 23.839], [10.088, 7.312, 23.792], [1.073, 7.417, 19.571], [10.09, 5.945, 22.318], [1.026, 2.543, 19.792], [1.339, 3.358, 23.412], [6.593, 0.692, 22.308], [3.09, 5.946, 22.316], [6.373, 10.011, 18.268], [9.174, 4.145, 13.879], [4.207, 3.999, 19.328], [6.563, 6.204, 20.261], [6.253, 6.502, 16.482], [5.047, 7.458, 19.778], [5.135, 2.383, 19.677], [6.59, 4.504, 23.837], [4.891, 6.476, 18.029], [8.336, 0.063, 18.134], [9.933, 8.391, 19.0], [7.966, 6.333, 17.971], [10.09, 4.503, 23.84], [1.053, 8.05, 15.926], [3.089, 4.504, 23.839], [0.216, 2.858, 13.656], [2.758, 10.345, 18.538], [10.178, 0.404, 16.94], [1.217, 1.666, 17.973], [6.582, 0.79, 20.152], [5.664, 7.81, 11.546], [8.343, 2.395, 17.475], [1.8, 3.857, 14.638], [8.98, 5.455, 15.226], [7.761, 9.183, 15.216], [5.388, 1.35, 17.846], [1.595, 9.773, 16.975], [3.844, 4.352, 14.603], [4.475, 9.264, 18.742], [0.036, 6.582, 15.17], [6.962, 3.311, 19.411], [6.638, 2.311, 16.257], [6.885, 0.607, 14.938], [6.626, 2.343, 12.128], [9.785, 9.25, 15.709], [5.433, 1.402, 13.288], [9.15, 1.88, 12.035]]}, "structure_after_r2SCAN": {"cell_angstrom": [10.5, 10.5, 29.0], "elements": "O Si O O O O Si O O O Si O O Si O O Si Si Si O O Si O O O Si Si O Si O O O Si O O Si Si O O Si O Si O Si O O O O Si Si O O Si O O Si O O Si O O O O O O O Si O O O Si O O O Hf O O O O O Hf O O Hf O O Hf O O O Hf O O O Hf O O O Hf O Hf O O O O O O O O O O O Hf O O Hf Hf Hf O O Hf O O Hf Hf Hf Hf Hf Hf Hf O O O Hf Hf Hf O O O O O O Hf O In Zr In O O O O O Zr In O O Zr O O O In O O O Zr O", "tags": "0100100010110011011101001011001101001001100010000001001000010111011011111122122211121122122121122121112221121222221121222221212221111111211112121111111111111111111111", "positions_angstrom": [[7.891, 5.193, 6.299], [10.395, 1.265, 11.271], [6.822, 0.282, 8.029], [1.609, 0.13, 7.98], [2.245, 1.439, 10.015], [0.536, 1.276, 5.858], [8.693, 3.921, 6.963], [8.406, 7.182, 8.0], [3.296, 8.865, 11.821], [0.491, 7.145, 7.893], [8.491, 5.16, 9.886], [7.81, 1.723, 9.813], [2.058, 3.404, 5.349], [9.74, 7.282, 8.939], [9.845, 6.064, 9.987], [7.19, 8.836, 9.698], [4.563, 2.6, 8.238], [2.223, 7.968, 12.653], [3.437, 5.34, 11.461], [8.405, 4.021, 10.991], [5.439, 8.671, 7.732], [10.037, 8.728, 11.36], [3.94, 5.146, 5.21], [1.858, 6.798, 5.62], [2.122, 8.504, 14.174], [4.308, 0.776, 5.909], [7.861, 2.539, 11.19], [0.759, 7.872, 11.959], [6.03, 9.64, 8.883], [7.02, 7.79, 5.826], [5.37, 10.289, 12.787], [3.602, 1.994, 12.237], [7.302, 1.797, 8.295], [9.954, 8.653, 9.744], [4.41, 7.724, 5.465], [0.564, 7.515, 6.296], [7.242, 7.798, 10.941], [9.622, 7.086, 5.668], [4.414, 2.258, 5.16], [2.95, 2.6, 10.898], [10.437, 10.234, 11.739], [1.221, 1.483, 8.782], [6.127, 2.892, 8.336], [3.434, 6.524, 5.946], [4.521, 4.711, 12.449], [3.928, 3.719, 7.283], [5.436, 10.142, 5.552], [4.317, 1.161, 7.501], [8.194, 6.815, 6.42], [3.628, 3.622, 5.694], [8.135, 2.38, 7.011], [2.746, 6.403, 12.543], [0.884, 2.815, 6.278], [3.536, 6.479, 7.556], [10.328, 1.447, 9.631], [1.424, 10.497, 6.358], [8.848, 4.271, 8.524], [2.868, 0.084, 5.621], [5.616, 8.594, 6.116], [0.985, 2.211, 11.984], [0.703, 9.109, 6.039], [7.41, 6.268, 10.46], [2.391, 4.153, 11.066], [4.97, 9.977, 10.086], [10.112, 3.799, 6.19], [4.126, 2.89, 9.754], [4.576, 5.98, 8.653], [1.507, 2.741, 7.795], [6.013, 5.638, 8.334], [8.544, 8.261, 11.876], [4.841, 9.312, 11.609], [3.9, 6.099, 10.1], [7.366, 7.671, 14.638], [6.217, 9.284, 16.411], [9.863, 1.5, 21.935], [8.116, 10.884, 21.648], [9.451, 4.095, 19.189], [6.364, 10.562, 23.46], [8.114, 8.161, 21.456], [8.111, 2.911, 21.448], [8.247, 5.076, 17.876], [4.611, 6.516, 14.975], [1.284, 4.872, 18.315], [4.612, 9.415, 23.037], [2.926, 4.794, 16.34], [4.848, 3.263, 14.714], [1.112, 9.416, 23.04], [1.112, 5.638, 21.65], [6.551, 9.407, 19.262], [4.612, 10.885, 21.645], [8.112, 4.162, 23.034], [9.796, 6.924, 19.835], [8.113, 5.636, 21.648], [1.494, 7.614, 17.326], [8.172, 8.143, 19.291], [2.864, 2.869, 23.404], [2.867, 8.121, 23.413], [1.749, 9.952, 19.351], [6.363, 6.75, 21.939], [9.961, 1.706, 19.822], [0.953, 4.064, 16.284], [9.771, 5.201, 16.447], [4.61, 5.637, 21.649], [6.359, 8.121, 23.408], [6.362, 2.87, 23.402], [2.859, 7.227, 19.711], [7.001, 5.241, 16.045], [4.609, 8.162, 21.453], [2.864, 2.086, 19.612], [4.61, 2.911, 21.448], [9.859, 2.868, 23.407], [1.112, 10.886, 21.648], [2.862, 1.5, 21.933], [1.109, 8.164, 21.458], [-0.027, 2.571, 15.266], [8.154, 2.399, 19.182], [8.114, 9.414, 23.039], [2.952, 6.003, 17.936], [2.861, 10.562, 23.46], [1.109, 2.913, 21.45], [4.611, 4.162, 23.034], [9.864, 10.561, 23.464], [9.86, 8.119, 23.416], [0.857, 8.195, 19.224], [9.862, 6.752, 21.942], [0.822, 3.266, 19.424], [1.111, 4.164, 23.036], [6.364, 1.499, 21.932], [2.861, 6.752, 21.941], [6.14, 10.726, 17.822], [9.063, 4.744, 13.51], [3.95, 4.737, 19.02], [6.348, 6.992, 19.885], [6.047, 7.157, 16.138], [4.821, 8.215, 19.391], [4.905, 3.12, 19.311], [6.362, 5.31, 23.462], [4.656, 7.186, 17.665], [8.098, 0.789, 17.802], [9.729, 9.13, 18.544], [7.759, 7.06, 17.623], [9.862, 5.309, 23.464], [0.823, 8.682, 15.662], [2.86, 5.31, 23.464], [0.056, 3.408, 13.329], [2.552, 11.108, 18.126], [9.93, 1.06, 16.607], [1.023, 2.354, 17.622], [6.353, 1.56, 19.789], [5.82, 7.993, 11.695], [8.2, 3.124, 17.141], [1.618, 4.414, 14.324], [8.768, 6.094, 14.807], [7.56, 9.767, 14.832], [5.107, 2.06, 17.504], [1.399, 10.476, 16.572], [3.663, 4.937, 14.327], [4.252, 9.993, 18.341], [-0.256, 7.317, 14.806], [6.721, 4.052, 18.968], [6.453, 3.045, 16.017], [6.672, 1.196, 14.869], [6.512, 2.506, 12.012], [9.563, 9.915, 15.369], [5.261, 1.772, 13.257], [9.028, 1.795, 12.044]]}, "run_times": ["melt and quench of 2 cells with the learned potential PET-MAD, 64 runs (166 atoms): 2,356 to 4,833 s each on 4 vCPUs (AMD EPYC, Intel Xeon).", "r²SCAN relaxation, 128 runs (166 atoms): 92 to 1,070 s each on 16 vCPUs (AMD EPYC, Intel Xeon).", "HSE06 single point, 4 runs (166 atoms): 469 to 972 s each on 16 vCPUs (AMD EPYC, Intel Xeon)."]}